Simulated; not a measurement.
{"formula": "TaSe2", "space_group": "Fmm2", "property": "refractive index and optical absorption", "method": {"name": "r²SCAN+rVV10 by independent particles, moved to HSE06's gap, without excitons, local fields, phonons or spin–orbit coupling", "program": "dft", "known_error": "In our test on PbTe, whose gap spin–orbit coupling nearly closes, this method falsely made it a solar cell of 28% efficiency."}, "notes": ["Spin–orbit coupling, which is left out, may change the gap and this spectrum.", "The onsets share the error of HSE06's gap. In our one test on a magnet of a 4d or 5d metal HSE06's gap was about 2 eV wider than the measured one, and in 44 magnetic insulators of 3d metals it missed by 0.7 eV on average.", "The remaining notes are on the crystal's structure and ground state.", "The magnetic orders were compared without spin–orbit coupling, which is strong on Ta, and can change which is lowest.", "r²SCAN+rVV10 can choose the wrong magnetic order, or give one to a crystal that really has none."], "caution": "Some of these results are doubtful; see the notes after them.", "values": {"refractive_index_at_long_wavelengths": 4.59, "electronic_permittivity": 21.1, "refractive_index_at_589_nm": 2.86, "refractive_index_at_589_nm_by_polarisation": {"along a": 3.2, "along b": 2.65, "along c": 2.71}, "birefringence_at_long_wavelengths": 1.946, "birefringence_at_589_nm": 0.547, "abbe_number": null, "onset_of_direct_absorption_at_1_per_μm_eV": 0.59, "onset_above_band_gap_eV": 0.1, "onset_of_direct_absorption_at_10_per_μm_eV": 0.69, "direct_absorption_at_589_nm_per_μm": 9.0, "efficiency_of_an_ideal_solar_cell_0.5_μm_thick_by_direct_absorption_percent": 13.5}, "structure": {"cell": {"a": 3.463, "b": 13.163, "c": 5.955}, "sites": [["Ta", "4a", 0, 0, 0], ["Se", "8c", 0, 0.1266, 0.3329]], "relaxed_in": "r²SCAN+rVV10", "starting_structure": "a calculated one from the Open Quantum Materials Database"}, "ground_state": {"method": "r²SCAN+rVV10", "program": "dft", "energy_above_hull_meV_per_atom": 0, "magnetic_order": "antiferromagnetic"}, "notes_on_the_results": {"notes": ["Spin–orbit coupling takes much of r²SCAN+rVV10's gap, so this spectrum, which lacks it, may be far from the real one.", "Every transition is moved up by 0.31 eV, which makes the least direct gap 0.59 eV, as in HSE06. The band gap in HSE06 is 0.49 eV, and without phonons nothing is absorbed between the two.", "The transition across r²SCAN+rVV10's least direct gap is weak: its Kane energy 2|p|²/m is 0.51 eV, as a mean over polarisations (0.00 along a, 0.00 along b and 1.5 along c). The first transition at that point whose mean Kane energy is 1 eV or more lies 2.63 eV higher.", "Some polarisation reaches 1 per μm at 0.59 eV, and at 0.70 eV all of them do, a spread of 0.11 eV. By axis, it is first reached at 0.67 eV along a, 0.70 eV along b and 0.59 eV along c.", "Up to 8 eV, the mean ε₂, smoothed by 0.1 eV, has peaks of 30 at 0.8 eV, 3.1 at 2.4 eV, 7.9 at 3.5 eV and 13 at 4.9 eV.", "Light of 589 nm lies above the direct gap, so the index there is the real part of a complex one, which we haven't tested and which can change fast with the wavelength. The mean index rises by 0.2754 from 656 to 486 nm, for an Abbe number of 6.8, which doesn't count, since the crystal absorbs at or near those wavelengths.", "Sunlight (AM1.5G) offers 66.8 mA/cm² above the band gap of 0.49 eV, of which a film 500 nm thick on a mirror, with no reflection at its front, absorbs 62.6 by direct transitions. With only the radiative loss of a perfect absorber with that gap, a film's efficiency would be 13.5%. That is as uncertain as the absorption near the edge.", "The shift exceeds the gap that it corrects, so the strength of the absorption near the edge is uncertain. Where that absorption is strong, the index is uncertain too, even at long wavelengths. In a magnet one shift for all transitions is crude, and those within an ion's own shell, which colour many such crystals, are missing. Local fields would lower the index and the absorption most for light polarised perpendicular to its layers. In our tests on four layered semiconductors, that index less the one within the layers was 0.2 to 0.6 too high, so a large birefringence may be half the real one, and a small one many times too small or of the wrong sign.", "HSE06 can hold up moments and open a false gap in a compound of a 4d or 5d metal that is really a metal, as many ruthenates and molybdates are.", "The remaining notes are on the crystal's structure and ground state.", "The crystal's relaxation moved far from the starting structure.", "The crystal's relaxation began in space group Cmm2 with 6 atoms in the primitive cell, and ended within 0.03 Å of the higher symmetry of space group Fmm2.", "Calculated moments can open a gap as narrow as this crystal's in one that is really a metal, as r²SCAN's do in TaSe₂, though a real gap may also be wider."]}, "run_times": {"this_property": ["HSE06 single point with band energies, 3 runs (12 atoms, 24 k-points, spin-polarised): from 78 s (bands at 10 k-points) to 1.8 min (bands at 9 k-points) on 16 vCPUs, summing to 4.6 min.", "PBEsol+U single point (12 atoms, 20 k-points, spin-polarised): 8 s on 4 vCPUs (AMD EPYC).", "HSE06 single point (12 atoms, 24 k-points, spin-polarised): 31 s on 16 vCPUs (AMD EPYC).", "r²SCAN+rVV10 single point with independent-particle optics (12 atoms, 375 k-points, 161 bands, k·p interpolation between the k-points, spin-polarised): 2.3 min on 16 vCPUs (Intel Xeon).", "r²SCAN+rVV10 single point with independent-particle optics (12 atoms, 375 k-points, 1 k-point for the optics, 36 empty bands, spin-polarised): 4.3 min on 16 vCPUs (Intel Xeon).", "Together these used 3.1 vCPU-hours."]}}